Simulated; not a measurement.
{"formula": "Eu2RuRh4B4", "space_group": "Fmmm", "property": "orbital make-up of the electronic states", "method": {"name": "r²SCAN, with Löwdin's projections of the states", "program": "our DFT code", "known_error": "In our tests on 61 crystals, our DFT code and VASP agreed within 0.05 eV on a centre and 1 point on a share nine times in ten, but another choice of orbitals often changes a share by 10 to 60% of itself, and typically moves a centre by 0.1 eV, or by 0.3 for an early metal's d and 0.7 for a metal's p."}, "notes": ["Our DFT code projects the states on free atoms' orbitals, made orthogonal by Löwdin's method, and our own script averages over energy, so counts and shares are approximate.", "A shell's centre is the mean energy of the middle 80% of its filled states, over all its element's atoms, and its marks are the means around their 10% and 90% points. Its count includes its share of the bonds, so a formally empty shell has one too.", "Energies are from the Fermi level, and states are counted down to −12 eV, or −17 for Eu 5d and B 2p. A shell may have gaps between its marks, so its centre is a mean and needn't be a level. Weight in a distant band can pull a mark far out, and the centre too.", "Densities of states are of both spins, and are converged to about 5%, except beside narrow peaks and in dips. Those at the Fermi level are averaged over about 0.1 eV, so beside a steep edge they take in its tail.", "The rest of the states lies in shells that aren't named, such as most elements' outer s, or in no orbital, as between the atoms. Most metals' empty p shells aren't projected on, so their neighbours' counts and shares take in part of that weight.", "The d shell of Eu is wide enough to take in part of the neighbours' states, so its weight in the filled states and at the Fermi level can be too high.", "These states are calculated without spin–orbit coupling, which would split Eu 4f.", "The remaining notes are on the crystal's structure and ground state.", "r²SCAN puts Eu's filled 4f levels too high, which narrows the gap of a compound of divalent Eu or closes it, and its volume can be 5% too small. It also binds trivalent Eu too weakly, by about 0.6 eV for each Eu atom beyond its usual error, in our test against measurement.", "r²SCAN can choose the wrong magnetic order in a metal."], "values": {"filled_shells": {"Eu 5d": {"electrons_per_atom": 1.6, "centre_eV": -3.13, "lower_mark_eV": -7.9, "upper_mark_eV": -0.6}, "Eu 4f": {"electrons_per_atom": 6.7, "centre_eV": -0.42, "lower_mark_eV": -0.8, "upper_mark_eV": -0.2}, "Ru 4d": {"electrons_per_atom": 7.2, "centre_eV": -2.36, "lower_mark_eV": -5.5, "upper_mark_eV": -0.7}, "Rh 4d": {"electrons_per_atom": 8.1, "centre_eV": -3.17, "lower_mark_eV": -6.0, "upper_mark_eV": -1.1}, "B 2p": {"electrons_per_atom": 2.3, "centre_eV": -3.74, "lower_mark_eV": -5.8, "upper_mark_eV": -0.9}}, "states_at_the_fermi_level_per_eV_per_atom": 0.63, "mean_states_per_eV_per_atom_in_ranges_from_the_fermi_level": {"−1.5 to 0 eV": 1.5, "−0.3 to 0 eV": 1.46, "0 to 0.3 eV": 0.41, "0 to 1.5 eV": 0.28}, "shares_at_the_fermi_level_percent": {"Eu 4f": 48, "Rh 4d": 20, "B 2p": 12, "Ru 4d": 10, "Eu 5d": 5, "the rest": 5}, "states_at_the_fermi_level_per_eV_per_atom_of_its_element": {"Eu 5d": 0.19, "Eu 4f": 1.68, "Ru 4d": 0.67, "Rh 4d": 0.35, "B 2p": 0.21}}, "structure": {"cell": {"a": 5.468, "b": 9.994, "c": 11.203}, "sites": [["Eu", "8i", 0, 0, 0.3569], ["Ru", "4a", 0, 0, 0], ["Rh", "8e", 0.25, 0.25, 0], ["Rh", "8f", 0.25, 0.25, 0.25], ["B", "16m", 0, 0.1592, 0.1298]], "relaxed_in": "r²SCAN", "starting_structure": "a calculated one, made by putting other elements into a structure from the Materials Project or the Crystallography Open Database and relaxing it with the learned potential PET-OMat"}, "ground_state": {"method": "r²SCAN", "program": "our DFT code", "energy_above_hull_meV_per_atom": 9, "magnetic_order": "ferromagnetic"}, "notes_on_the_results": {"notes": ["Within 1.5 eV of the Fermi level the density of states, per eV and atom and averaged over about 0.1 eV, is highest (3.06) at −0.40 eV. It stays above half of that from −0.68 to −0.18 eV. Within 1.5 eV of the Fermi level it is lowest (0.13) at +0.60 eV."]}, "run_times": {"this_property": ["Our DFT code, r²SCAN single point with density of states (11 atoms, 8×8×8 k-mesh, 15×15×15 k-mesh for the density of states, spin-polarised): 60 s on 16 vCPUs (AMD EPYC)."]}}